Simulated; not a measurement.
{"formula": "Ba3Ce2PaP6", "space_group": "C2/m", "property": "Bader charges", "method": {"name": "r²SCAN+rVV10, with Bader's analysis of the density", "program": "our DFT code", "known_error": "In our tests on over 100 crystals, our DFT code's and VASP's mean charges of an element differed by 0.01 e in the median, and by about 0.3 e at most, in perchlorates, where our DFT code's match a calculation with all the electrons."}, "notes": ["A Bader charge is not an oxidation state: in a salt it's usually smaller, and in an alloy it also counts how the atoms share the space.", "Our own script averages the atoms' charges, and gives any maximum of the density on a bond between two like atoms of a non-metal or metalloid to those atoms.", "Electrons between the atoms, as in an electride, count as an atom's unless the density has a maximum there.", "The values leave out spin–orbit coupling.", "The remaining notes are on the crystal's structure and ground state.", "Few compounds of Pa have been made, so a missing competing phase is likelier than usual.", "r²SCAN leaves the 4f electron of trivalent Ce at the Fermi level, which can make an insulator a metal. A partly filled 4f shell has several states in r²SCAN, and a calculation can end in one that is up to 0.1 eV per atom above the lowest.", "r²SCAN+rVV10 can give a metal moments that are too large, or that the real one lacks, and can choose the wrong order."], "caution": "The crystal's structure or ground state is in some doubt; see the notes after the results.", "structure": {"cell": {"a": 7.396, "b": 12.808, "c": 7.684, "beta": 108.7}, "sites": [["Ba", "2a", 0, 0, 0], ["Ba", "4g", 0, 0.3309, 0], ["Ce", "4h", 0, 0.1663, 0.5], ["Pa", "2d", 0, 0.5, 0.5], ["P", "4i", 0.2484, 0, 0.7058], ["P", "8j", 0.2284, 0.3397, 0.7046]], "relaxed_in": "r²SCAN+rVV10", "starting_structure": "a calculated one from the Alexandria database"}, "values": {"mean_charges_e": {"Ba": 1.33, "Ce": 1.74, "Pa": 2.02, "P": -1.58}, "mean_basin_volumes_Å3": {"Ba": 27.8, "Ce": 21.0, "Pa": 21.0, "P": 33.1}}, "ground_state": {"method": "r²SCAN+rVV10", "program": "our DFT code", "energy_above_hull_meV_per_atom": 0, "magnetic_order": "ferromagnetic", "kind_of_order_is_decided_in_this_method": false}, "notes_on_the_results": {"notes": ["The remaining notes are on the crystal's structure and ground state.", "The magnetic order is undecided, since the lowest states are too close to rank with confidence.", "The ground state's Fermi level lies less than 0.1 eV above a gap of about 0.5 eV, with 1 electron between them for every 12 atoms. DFT can miss strong correlation in the 5f bands of protactinium, so the real states at the Fermi level may be quite different."]}, "run_times": {"this_property": ["Our DFT code, r²SCAN+rVV10 single point with Bader charges (12 atoms, 294 k-points, spin-polarised): 2.7 min on 16 vCPUs (Intel Xeon)."]}}